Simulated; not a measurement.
{"formula": "SiC", "space_group": "P3m1", "property": "surface energy and band edges", "of": {"face": "(1 0 -1 0)", "terminations": ["SiC, with Si2C2 at 0.89 Å beneath it as cut", "Si2C2, with Si2C2 at 0.89 Å beneath it as cut"]}, "method": {"name": "r²SCAN on a slab", "program": "our DFT code"}, "notes": ["The cut breaks 15.5 Si–C (1.88 to 1.89 Å) bonds per nm², for the two new faces together.", "The slab's two sides differ, so its energy and stress are their means, and any pair of numbers is in the order of the terminations.", "The slab is bare and stoichiometric. A learned potential (PET-OMat) chose its cut.", "The remaining notes are on the crystal's structure and ground state.", "The gap in r²SCAN is typically 20 to 30% too narrow, by our tests."], "caution": "Some of these results are doubtful; see the notes after them.", "values": {"mean_surface_energy_J_per_m2": null, "ionisation_energy_eV": null, "electron_affinity_eV": null}, "structure": {"cell": {"a": 3.078, "c": 12.593}, "sites": [["Si", "1a", 0, 0, 0], ["Si", "1a", 0, 0, 0.4005], ["Si", "1b", "1/3", "2/3", 0.2001], ["Si", "1b", "1/3", "2/3", 0.6005], ["Si", "1c", "2/3", "1/3", 0.8003], ["C", "1a", 0, 0, 0.15], ["C", "1a", 0, 0, 0.5509], ["C", "1b", "1/3", "2/3", 0.3505], ["C", "1b", "1/3", "2/3", 0.7505], ["C", "1c", "2/3", "1/3", 0.9503]], "relaxed_in": "r²SCAN", "starting_structure": "a calculated one from the Materials Project", "slab": {"atoms": 120, "thickness_A": 16.0, "surface_cell": {"a": 6.16, "b": 12.59, "gamma": 90.0}}}, "ground_state": {"method": "r²SCAN", "program": "our DFT code", "energy_above_hull_meV_per_atom": 0, "magnetic_order": "none"}, "notes_on_the_results": {"notes": ["As cut, the slab has an electric field inside, from a polar cut or from charge that passes between its sides, and it wasn't relaxed. Another termination of this face needn't have one. Such a field tilts a slab's levels, and makes its energy depend on its thickness. So its figures are unreliable, and none is given as a value.", "The remaining notes are on the crystal's structure and ground state.", "Another structure of this formula is level with the crystal within the error of its estimate. The estimate rests on a stored DFT result in VASP's r²SCAN, shifted by a fit to the scale of our DFT code's r²SCAN. Only the shift depends on a structure that a learned potential relaxed."], "on_the_method": {"known_error": "None applies, since it gives no value."}}, "run_times": {"this_property": ["The learned potential PET-OMat, first guess at the structure, which DFT may not use (10 atoms): 8 s on 4 vCPUs (AMD EPYC).", "The learned potential PET-OMat, screening and relaxations of candidate slabs, 5 runs (at most 128 atoms): from 30 s (1 face) to 5.3 min (14 faces) on 16 vCPUs (AMD EPYC), summing to 13 min.", "Our DFT code, r²SCAN relaxation in a fixed cell, 2 runs (cell with vacuum, 5 steps): 27 s (70 atoms, 8 k-points) and 52 s (110 atoms, 10 k-points) on 16 vCPUs (AMD EPYC).", "Our DFT code, r²SCAN single point, 18 runs: from 7 s (10 atoms, 1,944 k-points) to 2.9 min (120 atoms, 45 k-points, cell with vacuum) on 16 vCPUs (AMD EPYC), summing to 17 min.", "Our DFT code, r²SCAN single point, 8 runs: from 4 s (10 atoms, 98 k-points) to 17 s (10 atoms, 396 k-points) on 4 vCPUs (AMD EPYC), summing to 94 s.", "Our DFT code, r²SCAN single point with band energies (110 atoms, 18 k-points, bands at 22 k-points, cell with vacuum): 1.7 min on 16 vCPUs (AMD EPYC).", "Our DFT code, r²SCAN single point with band energies, 2 runs (10 atoms, bands at 1 k-point): 4 s (98 k-points) and 5 s (144 k-points) on 4 vCPUs (AMD EPYC).", "Our DFT code, HSE06 single point with band energies (10 atoms, 144 k-points, bands at 1 k-point): 13 s on 16 vCPUs (AMD EPYC).", "Our DFT code, HSE06 single point (70 atoms, 8 k-points, cell with vacuum): 13 min on 16 vCPUs (AMD EPYC).", "Together these used 13 vCPU-hours.", "These runs were for 7 cuts of its faces together."]}}